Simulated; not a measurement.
{"formula": "MgAg4", "space_group": "I4/m", "property": "plasma frequency and Fermi velocity", "method": {"name": "r²SCAN", "program": "The DFT code and BoltzTraP2 26.3.1", "known_error": "In our tests on 28 metals, its plasma frequencies missed the measured ones by 13% in the median and were mostly too high, most of all in the magnets Fe and FeSn, at 1.7 and 2.6 times the measured."}, "notes": ["BoltzTraP2 interpolated the bands from 352 irreducible k-points. The sums over the Fermi surface are at 300 K, without spin–orbit coupling. The plasma frequency is Drude's, unscreened. All electrons are taken to have one mean free path λ, which isn't calculated. Correlations that make electrons heavier are left out."], "values": {"plasma_frequency_eV": 8.57, "rms_fermi_velocity_1e5_m_per_s": 13.4, "resistivity_times_mean_free_path_1e-16_ohm_m2": 9.13, "lowest_plasma_frequency_eV": 8.41, "highest_plasma_frequency_eV": 8.64, "resistivity_times_mean_free_path_along_best_axis_1e-16_ohm_m2": 8.95, "resistivity_times_mean_free_path_along_worst_axis_1e-16_ohm_m2": 9.5}, "structure": {"cell": {"a": 6.499, "c": 4.123}, "sites": [["Mg", "2a", 0, 0, 0], ["Ag", "8h", 0.2002, 0.4001, 0]], "relaxed_in": "r²SCAN", "starting_structure": "a calculated one from the Alexandria database"}, "ground_state": {"method": "r²SCAN", "program": "dft", "energy_above_hull_meV_per_atom": 2, "magnetic_order": "none"}, "notes_on_the_results": {"notes": ["The plasma frequency is 8.64 eV in the ab plane and 8.41 along c, with a root mean square of 8.57. On their own k-mesh, these sums have 0.27 states per eV and atom at the Fermi level.", "The resistivity times λ is 8.95 × 10⁻¹⁶ Ω m² in the ab plane and 9.50 along c, with a harmonic mean of 9.13."]}, "run_times": {"this_property": ["r²SCAN single point with band energies, 3 runs (5 atoms, 500 k-points): from 14 s (bands at 125 k-points) to 23 s (bands at 320 k-points) on 4 vCPUs (AMD EPYC), summing to 58 s.", "BoltzTraP2, band interpolation and Boltzmann transport, 2 runs (5 atoms, 4 bands): 9 s (125 irreducible k-points) and 14 s (352 irreducible k-points) on 4 vCPUs (AMD EPYC).", "Together these used 5.4 vCPU-minutes."]}}